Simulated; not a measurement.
{"formula": "Tl2Au4S3", "space_group": "Pmmn", "property": "electric field gradients and quadrupole couplings", "method": {"name": "r²SCAN", "program": "dft", "known_error": "These runs use's own PAW data, which differ from the ground state's."}, "notes": ["The gradients are for atoms at rest. Vzz is the tensor's principal value of largest size. A coupling is the size of eQVzz/h, for the isotope's tabulated quadrupole moment Q (Stone, IAEA, INDC(NDS)-0833, 2021). A site's number counts its element's sites in the structure's order.", "Spin–orbit coupling is left out, which can move the gradients at and beside Tl and Au. In our tests it moved some heavy elements' by next to nothing, and Bi's in Bi₂Se₃ by over half.", "We haven't compared a gradient at Tl with measurement, so the known error doesn't cover it.", "The remaining notes are on the crystal's structure and ground state.", "The gap in r²SCAN is typically 20 to 30% too narrow, by our tests.", "With spin–orbit coupling a gap in r²SCAN is usually too narrow, so it needn't be nearer the real one than the gap without."], "caution": "The crystal's structure or ground state is in some doubt; see the notes after the results.", "structure": {"origin_choice": 2, "cell": {"a": 7.574, "b": 12.181, "c": 4.804}, "sites": [["Tl", "4f", 0.5257, 0.25, 0.2615], ["Au", "4c", 0, 0, 0], ["Au", "4e", 0.25, 0.0918, 0.5551], ["S", "2a", 0.25, 0.25, 0.8245], ["S", "4e", 0.25, 0.5568, 0.2487]], "relaxed_in": "r²SCAN", "starting_structure": "a measured one from the Crystallography Open Database"}, "values": {"sites": {"Tl": {"Vzz_1e21_V_per_m2": -9.47, "asymmetry": 0.41}, "Au1": {"Vzz_1e21_V_per_m2": -46.2, "asymmetry": 0.32, "Vzz_axis": "towards a neighbouring S", "isotope": "197Au", "quadrupole_coupling_size_MHz": 611, "highest_NQR_line_MHz": 311}, "Au2": {"Vzz_1e21_V_per_m2": -46.7, "asymmetry": 0.03, "Vzz_axis": "towards a neighbouring S", "isotope": "197Au", "quadrupole_coupling_size_MHz": 618, "highest_NQR_line_MHz": 309}, "S1": {"Vzz_1e21_V_per_m2": -9.87, "asymmetry": 0.43, "isotope": "33S", "quadrupole_coupling_size_MHz": 16.6, "highest_NQR_line_MHz": 8.53}, "S2": {"Vzz_1e21_V_per_m2": -6.1, "asymmetry": 0.4, "isotope": "33S", "quadrupole_coupling_size_MHz": 10.2, "highest_NQR_line_MHz": 5.26}}}, "ground_state": {"method": "r²SCAN", "program": "dft", "energy_above_hull_meV_per_atom": 0, "magnetic_order": "none"}, "notes_on_the_results": {"notes": ["By Löwdin's projections in the DFT code, Au1's d orbitals hold 9.64 electrons, and dxy + dx²−y² − (dxz + dyz)/2 − dz² is +0.24, with z along the axis of Vzz; Au2's d orbitals hold 9.63 electrons, and dxy + dx²−y² − (dxz + dyz)/2 − dz² is +0.23, with z along the axis of Vzz. These counts move charge from anions to cations, so they compare only between sites with like neighbours, and to about 0.03 electron. A positive imbalance makes Vzz more positive, but uneven p orbitals, which aren't counted, often outweigh it.", "The gradient at Au1 and Au2 is less sure than the known error says. Those of linear gold(I) were 11 to 38% too small, and those of square-planar gold(III) up to 1.9 mm/s off, most of all where the measured one is near zero.", "The remaining notes are on the crystal's structure and ground state.", "Its volume ends 6% larger than in the measured structure from which it began, which is beyond the usual error."]}, "run_times": {"this_property": ["r²SCAN single point with electric field gradients (18 atoms, 108 k-points): 45 s on 4 vCPUs (Intel Xeon).", "r²SCAN single point (18 atoms, 108 k-points): 43 s on 4 vCPUs (AMD EPYC).", "Together these used 5.9 vCPU-minutes."]}}